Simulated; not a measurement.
{"formula": "CoIn2Te4", "space_group": "I-42m", "property": "band gap", "method": {"name": "HSE06, without phonons or spin–orbit coupling, but for the values that name the coupling", "program": "dft", "known_error": "In our tests on 44 magnetic insulators of 3d metals, HSE06 missed the measured gap, mostly an edge of absorption, by 0.7 eV on average, and was usually too wide."}, "notes": ["Whether the gap is direct is judged in the zone of the magnetic cell, which is twice as large as the crystal's primitive cell and folds its bands.", "HSE06 can open a false gap in a magnetic chalcogenide, pnictide or intermetallic compound of V, Cr, Fe, Co or Ni that is really a metal, or make a real gap far too wide: in one of our tests three times the measured one.", "That is with the moments along c, and is only an estimate, since a magnet's band edges may be other states in the two methods.", "The remaining notes are on the crystal's structure and ground state.", "r²SCAN+rVV10 can choose the wrong magnetic order, or give one to a crystal that really has none.", "r²SCAN puts the magnetic metals Cr, Fe and Co too low in energy beside many of their compounds, so this crystal's energy above the hull may be too high."], "structure": {"cell": {"a": 6.189, "c": 12.114}, "sites": [["Co", "2a", 0, 0, 0], ["In", "4d", 0, 0.5, 0.25], ["Te", "8i", 0.2417, 0.2417, 0.3949]], "relaxed_in": "r²SCAN+rVV10", "starting_structure": "a calculated one from the Alexandria database"}, "values": {"band_gap_eV": 1.49, "gap_type": "indirect", "least_direct_gap_eV": 1.73, "band_gap_with_spin_orbit_eV": 1.42}, "ground_state": {"method": "r²SCAN+rVV10", "program": "dft", "energy_above_hull_meV_per_atom": 43, "band_gap_eV": 0.89, "band_gap_with_spin_orbit_eV": 0.81, "magnetic_order": "antiferromagnetic"}, "notes_on_the_results": {"notes": ["The gap with spin–orbit coupling is HSE06's, less the 0.07 eV that the coupling takes from the gap in r²SCAN+rVV10 on this structure."]}, "run_times": {"this_property": ["HSE06 single point with band energies (14 atoms, 25 k-points, bands at 8 k-points, spin-polarised): 2.0 min on 16 vCPUs (AMD EPYC)."]}}